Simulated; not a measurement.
{"formula": "In5Bi2Te", "space_group": "Cm", "property": "surface energy and work function", "of": {"face": "(0 1 0)", "terminations": ["In2Bi2, with In3Te at 3.04 Å beneath it as cut", "In3Te, with In2Bi2 at 3.04 Å beneath it as cut"]}, "method": {"name": "r²SCAN+rVV10 on a slab", "program": "dft", "known_error": "In our r²SCAN tests, work functions were 0.2 eV too low on average and up to 0.7 (37 faces of 16 crystals), and five elements' mean surface energies within 21% of measurement; compounds' are untested."}, "notes": ["The surface stress is rough: in our test on one face of a metal, it went from 0.8 to 1.9 N/m with the mesh and the thickness.", "The cut breaks 5.2 In–Bi (3.09 to 3.12 Å), 2.6 In–In (3.07 Å) and 2.6 In–Te (3.12 Å) bonds per nm², for the two new faces together.", "The slab's two sides differ, so its energy and stress are their means, and any pair of numbers is in the order of the terminations.", "The slab is bare and stoichiometric. A learned potential (PET-OMat) chose its cut and starting positions, from which r²SCAN+rVV10 relaxed it, with its middle held. A reconstruction may have been missed, and no other thickness was tried.", "The values leave out spin–orbit coupling."], "caution": "The crystal's structure or ground state is in some doubt; see the notes after the results.", "values": {"mean_surface_energy_J_per_m2": 0.45, "work_function_eV": [4.18, 4.0], "mean_tensile_surface_stress_averaged_over_directions_N_per_m": 0.5, "outer_atoms_move_out_from_slab_middle_A": [{"Bi": 0.19, "In": -0.12}, {"Te": 0.0, "In": {"least": -0.11, "greatest": 0.12}}]}, "structure": {"cell": {"a": 6.726, "b": 12.148, "c": 6.58, "beta": 120.36}, "sites": [["In", "2a", 0, 0, 0], ["In", "2a", 0.0185, 0, 0.503], ["In", "2a", 0.5094, 0, 0.9249], ["In", "4b", 0.0085, 0.2434, 0.3708], ["Bi", "4b", 0.0087, 0.2471, 0.8775], ["Te", "2a", 0.5139, 0, 0.3897]], "relaxed_in": "r²SCAN+rVV10", "starting_structure": "a calculated one from the Alexandria database", "slab": {"atoms": 24, "thickness_A": 18.2, "surface_cell": {"a": 6.62, "b": 6.73, "gamma": 59.1}}}, "ground_state": {"method": "r²SCAN+rVV10", "program": "dft", "energy_above_hull_meV_per_atom": 45, "magnetic_order": "none"}, "notes_on_the_results": {"notes": ["Another cut of this face gives 0.51 J/m², as the mean of its two sides.", "The remaining notes are on the crystal's structure and ground state.", "The crystal's relaxation moved far from the starting structure."]}, "run_times": {"this_property": ["The learned potential PET-OMat, first guess at the structure, which DFT may not use (8 atoms): 9 s on 4 vCPUs (Intel Xeon).", "The learned potential PET-OMat, screening and relaxations of candidate slabs, 3 runs (at most 112 atoms): from 59 s (1 face) to 4.8 min (14 faces) on 16 vCPUs, summing to 6.8 min.", "r²SCAN+rVV10 relaxation in a fixed cell, 6 runs (cell with vacuum): from 57 s (24 atoms, 36 k-points, 6 steps) to 3.5 min (48 atoms, 24 k-points, 10 steps) on 16 vCPUs, summing to 16 min.", "r²SCAN+rVV10 relaxation in a fixed cell (48 atoms, 24 k-points, cell with vacuum, 10 steps): 14 s on one H100 GPU.", "r²SCAN+rVV10 single point, 4 runs: from 46 s (8 atoms, 972 k-points) to 8.3 min (16 atoms, 468 k-points) on 4 vCPUs, summing to 14 min.", "r²SCAN+rVV10 single point (48 atoms, 40 k-points, cell with vacuum): 11 s on one H100 GPU.", "r²SCAN+rVV10 single point, 8 runs: from 41 s (24 atoms, 81 k-points, cell with vacuum) to 5.3 min (48 atoms, 36 k-points, cell with vacuum) on 16 vCPUs, summing to 22 min.", "Together these used 13 vCPU-hours and 25 s of an H100.", "These runs were for 7 cuts of its faces together."]}}